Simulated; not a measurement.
{"formula": "La2Ni3Ge", "space_group": "P-6m2", "property": "magnetic ground state among collinear orders", "method": {"name": "r²SCAN", "program": "dft", "known_error": "On metals of V to Ni other than oxides and halides in our tests, it told rightly whether a magnet has a net moment or is an antiferromagnet in 82 of 96, made strong magnets' net moments 14% too large on average, and gave moments to 13 of 22 that have no magnetic order. Its competing phases and elements may have used any of our builds. Put on one zero, their energies agreed within 0.13 meV per atom in nine of ten, but about one magnetic run in fifty ended in another state."}, "notes": ["The moments are spins alone, and a site's is that within a sphere whose radius is about 0.4 of its atom's shortest bond.", "A label such as Ni1 counts that element's sites, in the structure's order.", "The polarisation is averaged over about 0.1 eV.", "Moments that are too large can reverse the polarisation's sign, as they do in iron.", "In our tests r²SCAN made most magnetic metals' net moments too large, a few by over half. A weak moment can be several times too large, and even a large one may not be real."], "caution": "Some of these results are doubtful; see the notes after them.", "values": {"magnetic_order": "ferromagnetic", "kind_of_order_is_decided_in_this_method": false, "net_moment_μB_per_formula_unit": 0.46, "magnetisation_T": 0.045, "site_moments_μB": {"Ni1": 0.35, "Ni3": 0.35}, "spin_polarisation_at_fermi_level_percent": 3, "list_of_orders": [{"order": "spins opposed in all of the Ni1–Ni1 pairs at 8.24 Å", "energy_meV_per_magnetic_atom": -0.6}, {"order": "parallel spins", "energy_meV_per_magnetic_atom": 0}, {"order": "no moments", "energy_meV_per_magnetic_atom": 4.9}]}, "structure": {"cell": {"a": 4.121, "c": 8.211}, "sites": [["La", "2g", 0, 0, 0.2442], ["Ni", "1c", "1/3", "2/3", 0], ["Ni", "1d", "1/3", "2/3", 0.5], ["Ni", "1e", "2/3", "1/3", 0], ["Ge", "1f", "2/3", "1/3", 0.5]], "relaxed_in": "r²SCAN", "starting_structure": "a calculated one, made by putting other elements into a structure from the Materials Project or the Crystallography Open Database and relaxing it with the learned potential PET-OMat"}, "ground_state": {"method": "r²SCAN", "program": "dft", "energy_above_hull_meV_per_atom": 30}, "notes_on_the_results": {"notes": ["By their coarse meshes of k-points, the list's energies can be several meV off.", "The magnetic order is undecided, since the lowest states are too close to rank with confidence. One of them has opposed spins and no net moment, and the values are for another. DFT often gives a metal weak moments that the real one lacks, so this one's may not be real.", "This is the lowest state found from nine collinear starts. The list's distances and energies, per magnetic atom, are from rougher runs with fewer k-points, on the structure relaxed from parallel spins. With the two compared states relaxed and with the full k-points, the best other state lies 0.4 meV per magnetic atom higher. The atoms that count as magnetic here are 2/3 of the Ni."]}}